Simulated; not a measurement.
{"material": "amorphous SiO₂/largely crystalline HfO₂ with an oxide layer of 75% Zr and 25% Hg", "family": "dipole layers between amorphous silica and largely crystalline hafnia", "design": {"dopant": "Zr", "codopant": "Hg", "share": 25}, "added_cations_1e14_per_cm2": {"Hg": 1.81, "Zr": 5.44}, "method": "Learned potentials made this structure. NEP89 quenched the two films, and PET-MAD relaxed them, and then, with every mass set to 25 u, melted the middle of the stack at 5000 K, held it at 3200 K for 4.5 ps, cooled it to 1400 K in 9 ps and then to 100 K, and relaxed it. r²SCAN at 500 eV (PAW, Γ point, dipole correction) then relaxed it for up to 12 steps, towards 0.12 eV/Å. Atoms tagged 0 stayed where the potentials put them, and those tagged 2 moved as one body. The undoped stacks' and crystalline oxides' values were calculated beforehand in the DFT code, with the same PAW files. A threshold shift is the vacuum step of a blank, which is the same stack with a layer of HfO₂, less this stack's.", "check_against_measurements": "This method missed its check: for six elements, differences between mean shifts were 0.32 V off, where 0.25 was allowed and predicting no change gives 0.44. That supports a large change's direction, and not its size. The other quantities are unchecked. No measured shift was compared for Hg. No measured shift was compared for Zr.", "limits": "There is no silicon channel, gate metal or fixed charge, and the layer was put at the interface by hand. The potentials have no explicit long-range electrostatics. PET-MAD's energies favour large dipoles more than r²SCAN's do, so it probably exaggerates differences between layers. The slab's free faces can set its gap. The melt's height is fixed by an assumed volume for each oxide, which the added thickness mostly repeats.", "note": "This is one small glass. Its step scatters from glass to glass by 0.6 to 1.2 V, depending on the layer, so only the mean of many is a prediction. A state's shares are as the DFT code divides it among the atoms, and another division would give other shares.", "zero_of_the_shifts": "The blank only adds HfO₂ to HfO₂, which should shift nothing, yet its vacuum step lies 0.26 ± 0.05 V from that of the stack with no layer, for an unknown cause. So the zero of these shifts is unsure by about that much, and those from the blank were mostly more negative than the measured ones.", "threshold_shift_of_all_cells_V": {"mean": -0.465, "standard_error": 0.078, "cells": 104, "mean_from_the_stack_with_no_layer": -0.166}, "left_out_of_the_mean_because": "the gap was under 0.2 eV", "r2SCAN": {"vacuum_step_hafnia_less_silica_eV": -0.219, "slab_gap_eV": 0.029, "highest_filled_state_shares": {"O": 0.95, "Si": 0.0, "Hf": 0.04, "Zr": 0.01, "Hg": 0.01}, "lowest_empty_state_shares": {"O": 0.42, "Si": 0.03, "Hf": 0.0, "Zr": 0.0, "Hg": 0.55}, "threshold_shift_V": -1.461, "largest_force_left_eV_per_angstrom": 0.613, "dopants": {"Hg": {"effective_coordination_number": 4.99, "oxygen_bond_angstrom": 2.455, "share_of_its_oxygens_on_Si": 0.36, "share_of_its_oxygens_on_Hf": 0.73}, "Zr": {"effective_coordination_number": 5.19, "oxygen_bond_angstrom": 2.077, "share_of_its_oxygens_on_Si": 0.29, "share_of_its_oxygens_on_Hf": 0.71}}, "Si_O_Si_bridges": 41, "oxygens_on_one_Si": 15, "O_O_bonds": 0}, "structure_from_the_learned_potentials": {"cell_angstrom": [10.5, 10.5, 29.0], "elements": "O O Si O O Si O Si Si O O O Si O O O O O O O O O O Si O O O O O Si Si O Si Si O O O O Si O O O O Si Si O Si Si Si O O Si Si O Si O O O Si O O O Si O Si O O Si O O O Si O O Hf O O O Hf O Hf O O O O O O Hf O O Hf O O O O O Hf O Hf O Hf O Hf O Hf Hf O Hf Hf Hf O Hf O O Hf O O Hf O Hf O Hf O O O O O O O O Hf Hf O Hf O O O O Hf O Hf O O O Zr Zr O O O O O Zr O O O Hg Hg O O Zr O O Zr O O Zr", "tags": "1011100100000111101111000110011001011110001000101000001011010010000110101212212112111221121111211222112222122221212121221122122111121112222112121111111111111111111111", "positions_angstrom": [[6.914, 7.085, 11.253], [4.267, 9.809, 8.696], [1.605, 0.748, 11.835], [9.982, 7.714, 16.446], [1.699, 2.087, 12.725], [1.011, 0.326, 6.649], [6.202, 9.382, 6.776], [5.174, 0.631, 12.853], [4.406, 6.244, 7.117], [1.91, 1.123, 5.547], [3.037, 5.492, 7.508], [6.726, 3.792, 5.088], [10.164, 8.204, 6.536], [1.102, 6.33, 9.777], [5.153, 2.155, 12.287], [0.082, 0.186, 11.602], [9.77, 4.177, 10.212], [7.624, 4.59, 7.506], [2.765, 8.81, 10.378], [4.739, 9.954, 11.82], [2.294, 9.998, 12.649], [2.326, 0.811, 10.316], [8.337, 10.475, 7.766], [10.288, 6.881, 9.077], [7.386, 8.302, 8.815], [1.761, 3.951, 9.285], [8.484, 9.208, 11.291], [5.408, 3.419, 7.37], [9.9, 5.67, 8.071], [9.844, 9.375, 12.231], [3.372, 9.026, 11.909], [10.489, 1.35, 7.354], [3.357, 1.663, 6.074], [0.779, 4.802, 10.331], [8.288, 2.269, 6.434], [0.856, 5.221, 11.939], [0.212, 7.996, 12.085], [5.102, 1.795, 18.179], [7.9, 8.001, 10.356], [9.252, 4.658, 5.584], [2.946, 2.609, 7.355], [0.332, 9.541, 5.923], [3.72, 7.71, 12.759], [2.288, 4.052, 7.683], [7.985, 3.82, 6.116], [8.599, 2.178, 9.07], [8.383, 3.304, 10.211], [4.647, 9.438, 7.155], [2.757, 10.078, 9.31], [0.233, 6.815, 5.901], [1.908, 10.267, 7.873], [6.268, 4.406, 8.359], [8.918, 1.454, 7.672], [4.84, 5.424, 5.752], [4.296, 0.454, 18.758], [10.433, 8.205, 8.15], [9.587, 9.663, 13.849], [6.888, 3.999, 9.797], [7.622, 9.087, 7.429], [9.133, 6.996, 10.138], [4.16, 0.255, 6.302], [5.475, 5.844, 8.326], [0.111, 6.484, 12.748], [4.175, 7.852, 6.908], [10.364, 5.351, 6.539], [8.543, 8.26, 6.376], [1.026, 4.237, 6.682], [7.403, 6.384, 12.683], [6.796, 7.365, 13.818], [4.233, 2.712, 5.158], [4.284, 0.561, 14.214], [5.255, 3.833, 5.773], [5.963, 7.633, 20.318], [6.655, 0.694, 23.852], [6.584, 2.507, 19.619], [6.658, 4.194, 23.862], [1.404, 0.692, 23.852], [6.129, 4.124, 17.732], [2.7, 9.434, 23.483], [8.802, 4.446, 16.673], [6.406, 5.747, 19.543], [9.425, 2.442, 22.093], [5.335, 0.68, 20.274], [9.26, 0.132, 16.504], [7.834, 0.79, 19.946], [9.097, 7.694, 23.904], [6.703, 5.94, 21.9], [4.711, 1.251, 15.998], [0.282, 4.074, 20.27], [6.7, 9.444, 21.895], [9.421, 4.239, 18.566], [0.224, 0.676, 20.233], [0.092, 2.412, 18.307], [8.32, 9.168, 18.705], [6.704, 2.45, 21.898], [8.138, 2.741, 11.673], [4.909, 7.167, 14.309], [1.452, 5.938, 21.9], [2.702, 2.438, 23.486], [6.656, 7.695, 23.853], [6.691, 9.494, 19.831], [2.772, 8.071, 19.257], [7.951, 9.44, 23.478], [4.172, 9.436, 22.093], [0.038, 0.692, 22.379], [7.952, 2.44, 23.483], [2.744, 6.077, 17.118], [7.952, 5.941, 23.485], [2.701, 5.936, 23.488], [0.037, 7.691, 22.379], [3.845, 7.688, 23.91], [1.532, 2.553, 19.696], [3.85, 4.186, 23.912], [4.544, 5.526, 15.286], [5.286, 7.688, 22.382], [7.89, 4.081, 19.865], [4.174, 5.938, 22.099], [9.627, 7.619, 18.432], [1.404, 7.688, 23.855], [0.041, 4.191, 22.383], [0.442, 9.645, 18.096], [1.518, 9.482, 19.807], [9.096, 0.688, 23.904], [9.423, 9.442, 22.087], [3.394, 2.848, 15.985], [3.844, 0.683, 23.906], [1.454, 2.448, 21.899], [0.222, 5.824, 18.1], [0.15, 7.926, 20.202], [2.829, 0.684, 19.573], [0.965, 6.19, 16.128], [5.291, 4.19, 22.386], [1.161, 0.886, 15.428], [9.334, 0.661, 18.541], [5.382, 4.128, 20.31], [4.177, 2.441, 22.099], [1.45, 9.439, 21.896], [9.1, 4.189, 23.906], [5.286, 0.688, 22.38], [8.212, 6.316, 18.813], [7.405, 3.132, 16.361], [1.407, 4.191, 23.861], [1.028, 4.242, 15.489], [9.424, 5.941, 22.096], [6.772, 2.989, 13.136], [3.797, 8.016, 17.41], [8.352, 2.371, 14.583], [5.845, 3.041, 15.075], [6.65, 4.966, 12.852], [2.81, 3.814, 18.832], [4.983, 6.374, 18.157], [1.772, 2.602, 14.758], [4.868, 8.395, 15.767], [5.091, 9.458, 18.619], [6.683, 0.819, 16.151], [4.084, 5.16, 11.122], [2.201, 5.841, 19.659], [0.788, 6.618, 14.183], [2.026, 8.259, 16.212], [4.219, 4.609, 17.032], [9.002, 6.177, 12.829], [8.071, 2.282, 18.06], [8.116, 0.416, 14.805], [6.753, 0.516, 13.292], [3.59, 0.062, 17.222], [0.513, 9.552, 15.928]]}, "structure_after_r2SCAN": {"cell_angstrom": [10.5, 10.5, 29.0], "elements": "O O Si O O Si O Si Si O O O Si O O O O O O O O O O Si O O O O O Si Si O Si Si O O O O Si O O O O Si Si O Si Si Si O O Si Si O Si O O O Si O O O Si O Si O O Si O O O Si O O Hf O O O Hf O Hf O O O O O O Hf O O Hf O O O O O Hf O Hf O Hf O Hf O Hf Hf O Hf Hf Hf O Hf O O Hf O O Hf O Hf O Hf O O O O O O O O Hf Hf O Hf O O O O Hf O Hf O O O Zr Zr O O O O O Zr O O O Hg Hg O O Zr O O Zr O O Zr", "tags": "1011100100000111101111000110011001011110001000101000001011010010000110101212212112111221121111211222112222122221212121221122122111121112222112121111111111111111111111", "positions_angstrom": [[6.815, 6.966, 11.178], [4.267, 9.809, 8.696], [1.539, 0.468, 11.815], [9.678, 7.429, 16.28], [1.596, 1.803, 12.688], [1.011, 0.326, 6.649], [6.202, 9.382, 6.776], [5.036, 0.348, 12.602], [4.406, 6.244, 7.117], [1.91, 1.123, 5.547], [3.037, 5.492, 7.508], [6.726, 3.792, 5.088], [10.164, 8.204, 6.536], [1.083, 6.298, 9.786], [5.043, 1.828, 11.918], [0.021, -0.07, 11.56], [9.753, 4.169, 10.115], [7.624, 4.59, 7.506], [2.667, 8.592, 10.156], [4.66, 9.568, 11.653], [2.214, 9.627, 12.517], [2.306, 0.623, 10.34], [8.337, 10.475, 7.766], [10.288, 6.881, 9.077], [7.386, 8.302, 8.815], [1.817, 3.946, 9.299], [8.363, 9.084, 11.295], [5.408, 3.419, 7.37], [9.9, 5.67, 8.071], [9.736, 9.165, 12.21], [3.26, 8.713, 11.691], [10.489, 1.35, 7.354], [3.357, 1.663, 6.074], [0.758, 4.752, 10.289], [8.288, 2.269, 6.434], [0.813, 5.065, 11.895], [0.045, 7.762, 12.029], [4.752, 1.474, 17.936], [7.841, 7.912, 10.323], [9.252, 4.658, 5.584], [2.946, 2.609, 7.355], [0.332, 9.541, 5.923], [3.607, 7.269, 12.406], [2.288, 4.052, 7.683], [7.985, 3.82, 6.116], [8.599, 2.178, 9.07], [8.386, 3.295, 10.202], [4.647, 9.438, 7.155], [2.735, 9.983, 9.259], [0.233, 6.815, 5.901], [1.908, 10.267, 7.873], [6.268, 4.406, 8.359], [8.918, 1.454, 7.672], [4.84, 5.424, 5.752], [3.939, 0.147, 18.543], [10.433, 8.205, 8.15], [9.424, 9.41, 13.793], [6.858, 3.996, 9.798], [7.622, 9.087, 7.429], [9.069, 6.918, 10.08], [4.16, 0.255, 6.302], [5.475, 5.844, 8.326], [-0.054, 6.252, 12.689], [4.175, 7.852, 6.908], [10.364, 5.351, 6.539], [8.543, 8.26, 6.376], [1.026, 4.237, 6.682], [7.242, 6.136, 12.593], [6.595, 6.952, 13.813], [4.233, 2.712, 5.158], [4.13, 0.315, 13.936], [5.255, 3.833, 5.773], [5.615, 7.346, 20.098], [6.278, 0.386, 23.629], [6.225, 2.208, 19.407], [6.281, 3.885, 23.639], [1.027, 0.384, 23.63], [5.769, 3.782, 17.495], [2.322, 9.126, 23.261], [8.481, 4.204, 16.463], [6.082, 5.456, 19.409], [9.048, 2.134, 21.87], [4.96, 0.378, 20.035], [8.979, -0.134, 16.336], [7.469, 0.506, 19.737], [8.719, 7.386, 23.682], [6.326, 5.632, 21.678], [4.385, 0.885, 15.813], [-0.065, 3.76, 20.037], [6.323, 9.135, 21.672], [9.061, 3.928, 18.39], [-0.125, 0.39, 20.011], [-0.242, 2.108, 18.077], [7.957, 8.892, 18.491], [6.327, 2.142, 21.676], [8.167, 2.736, 11.655], [4.652, 6.821, 14.26], [1.075, 5.63, 21.678], [2.325, 2.129, 23.264], [6.279, 7.387, 23.631], [6.336, 9.207, 19.622], [2.484, 7.835, 19.08], [7.574, 9.132, 23.256], [3.795, 9.128, 21.87], [-0.339, 0.383, 22.156], [7.575, 2.132, 23.26], [2.376, 5.744, 17.163], [7.575, 5.632, 23.263], [2.323, 5.627, 23.265], [-0.34, 7.382, 22.157], [3.468, 7.38, 23.688], [1.173, 2.213, 19.482], [3.473, 3.878, 23.69], [4.095, 5.289, 15.232], [4.909, 7.38, 22.16], [7.525, 3.779, 19.674], [3.797, 5.63, 21.877], [9.236, 7.329, 18.252], [1.026, 7.379, 23.633], [-0.336, 3.883, 22.16], [0.098, 9.35, 17.915], [1.169, 9.177, 19.616], [8.719, 0.38, 23.681], [9.046, 9.134, 21.864], [3.195, 2.538, 15.765], [3.467, 0.374, 23.683], [1.077, 2.139, 21.676], [-0.141, 5.535, 17.964], [-0.205, 7.619, 19.981], [2.468, 0.372, 19.326], [0.66, 5.905, 16.063], [4.914, 3.882, 22.164], [0.954, 0.551, 15.246], [8.984, 0.389, 18.366], [5.005, 3.818, 20.066], [3.8, 2.132, 21.876], [1.073, 9.13, 21.674], [8.723, 3.881, 23.684], [4.909, 0.38, 22.158], [7.842, 6.002, 18.598], [7.082, 2.921, 16.153], [1.03, 3.882, 23.638], [0.752, 3.975, 15.402], [9.047, 5.632, 21.874], [6.599, 2.643, 12.956], [3.5, 7.648, 17.302], [8.149, 2.077, 14.413], [5.671, 2.917, 14.679], [6.324, 4.778, 12.456], [2.49, 3.423, 18.57], [4.67, 6.035, 17.999], [1.49, 2.336, 14.693], [4.569, 8.124, 15.596], [4.759, 9.16, 18.38], [6.361, 0.618, 15.896], [4.673, 5.714, 10.956], [1.758, 5.518, 19.526], [0.563, 6.387, 14.123], [1.756, 7.9, 16.083], [3.794, 4.233, 17.066], [8.826, 5.87, 12.678], [7.741, 2.018, 17.846], [7.893, 0.158, 14.7], [6.613, 0.319, 13.045], [3.243, -0.254, 16.985], [0.256, 9.236, 15.831]]}, "run_times": ["melt and quench of 2 cells with the learned potential PET-MAD, 64 runs (166 atoms): 2,075 to 6,027 s each on 4 vCPUs (AMD EPYC, Intel Xeon).", "r²SCAN relaxation, 120 runs (166 atoms): 161 to 1,134 s each on 16 vCPUs (AMD EPYC, Intel Xeon).", "HSE06 single point, 3 runs (166 atoms): 475 to 554 s each on 16 vCPUs (AMD EPYC)."]}